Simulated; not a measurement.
{"material": "Al0.67Sc0.33N with La on 8.33% of the cation sites, as a (0001) film at +3% biaxial strain", "series": ["Wurtzites with 4 La on cation sites, in a cell of 48 formula units, as a film at +3% strain: the host changes", "Al0.67Sc0.33N with 4 X on cation sites, in a cell of 48 formula units, as a film at +3% strain: the element X changes", "Al0.67Sc0.33N with 4 La on cation sites, in a cell of 48 formula units, as a film: the strain changes", "Al0.67Sc0.33N with n La on cation sites, in a cell of 48 formula units, as a film at +3% strain: the number n changes"], "method": "Plane-wave PAW DFT in our DFT code, with static nuclei, in a neutral periodic cell of 48 formula units, Al28Sc16La4N48. Structures were searched with the learned potential PET-MAD, which also proposed the steps, and relaxed on r²SCAN+rVV10's forces at the k-point (¼, ¼, ¼). Values in r²SCAN, PBEsol and LDA are each relaxed again in that functional, on its own lattice, and HSE06's are single points on the r²SCAN+rVV10 structures. Energies, gaps and charges are taken on four k-points that include Γ, after a search for lower electronic states, which also tries spin in the main method, and in the others if the gap is narrow. A gap is between the last filled and the first empty level there, a defect's included. The smooth cutoff is centred at 570 eV, or 510 eV in HSE06. The film is a bulk cell with no surfaces, whose plane is held at this strain from the same composition's stress-free wurtzite phase (positive is tensile). Its height is free. The cations are in one fixed quasi-random arrangement. Coordinations are Hoppe's effective ones, with their weighted bond lengths. The layered structure is the wurtzite's own cell, relaxed with each column's mean buckling held at zero, so it needn't be a minimum. Two cells' levels are lined up by the mean electrostatic potential at their N atoms. There is no vibrational, surface or interface energy.", "known_errors": ["The checks against measurements give mean differences, for r²SCAN+rVV10 unless another method is named. Our marks were set beforehand. A value's is in brackets, and changes between compositions or stresses have to be within 50% of their size, with 80% going the right way.", "The lattice constant a, against AlScN and GaScN films: 0.8% off on 13 values (mark 1%); the changes are 31% off; 9 of 9 go the right way. This met our marks.", "The ratio c/a, against AlScN, AlBN, GaScN and ZnMgO films: 0.9% off on 20 values (mark 1.5%); the changes are 33% off; 12 of 12 go the right way. This met our marks.", "The HSE06 gap, against AlScN, AlBN, AlYN and ZnMgO films: 12% off on 13 values (mark 10%); the changes are 39% off; 7 of 8 go the right way. This missed our marks.", "The dopant's share past which rock salt is lower than wurtzite, against where it first appears in films: 33% off on 4 values (mark 25%). This missed our marks. It's 49% against 35 to 40% in AlScN, 37% against 58% in ZnMgO, and 19% against 30% in AlCrN.", "Other dopants weren't checked, nor the effects of vacancies or strain.", "VASP's r²SCAN+rVV10 differs by 1% on 7 energies (of 339 meV per formula unit on average).", "In undoped crystals, on 33 energies (of 350 meV per formula unit on average), the differences from the RPA are 3% for r²SCAN+rVV10, 5% for r²SCAN, 9% for PBEsol, 6% for LDA and 4% for HSE06.", "A doped cell's stress-free phases are searched twice, the second time harder. So a lower form may remain.", "Another quasi-random arrangement of the dopants changed 36 energies between phases by 5% on average, and 27 meV per formula unit at most."], "energy_over_the_wurtzite_phase_meV_per_formula_unit": {"layered hexagonal (held flat)": {"r²SCAN+rVV10": 147.3, "r²SCAN": 154.5, "PBEsol": 112.0, "LDA": 110.6, "HSE06": 145.7, "methods_agree_on_the_sign": "yes"}}, "lowest_of_these": {"r²SCAN+rVV10": "wurtzite", "r²SCAN": "wurtzite", "PBEsol": "wurtzite", "LDA": "wurtzite", "HSE06": "wurtzite"}, "changes": {"from": "Al0.67Sc0.33N with La on 8.33% of the cation sites, as a (0001) film at 0% biaxial strain", "the layered hexagonal (held flat) phase's energy over the wurtzite phase's, in meV per formula unit": {"r²SCAN+rVV10": -158.8, "r²SCAN": -156.6, "PBEsol": -150.2, "LDA": -154.3, "HSE06": -156.7, "methods_agree_on_the_sign": "yes"}, "the wurtzite phase's gap, in eV": {"r²SCAN+rVV10": -0.23, "r²SCAN": -0.2, "PBEsol": -0.21, "LDA": -0.29, "HSE06": -0.23, "methods_agree_on_the_sign": "yes"}, "the wurtzite phase's last filled and first empty levels, in eV": {"HSE06": [0.07, -0.16]}}, "phases": {"wurtzite": {"search": "PET-MAD relaxed 17 starts, of which 17 kept this phase, and r²SCAN+rVV10 refined 1.", "r²SCAN+rVV10": {"a_A": 3.429, "c_A": 4.906, "c_over_a": 1.431, "mean_u": 0.4145, "least_and_most_buckling_of_a_column_A": [0.1, 0.58], "volume_per_cation_site_A3": 24.98, "by_element": {"Al": {"coordination": 3.9, "bond_A": 1.94, "bader_charge_e": 2.48}, "Sc": {"coordination": 4.2, "bond_A": 2.123, "bader_charge_e": 1.89}, "La": {"coordination": 4.3, "bond_A": 2.373, "bader_charge_e": 1.8}, "N": {"coordination": 3.7, "bond_A": 1.998, "bader_charge_e": -2.23}}, "mean_stress_in_the_plane_GPa": 6.5}, "r²SCAN": {"a_A": 3.434, "c_A": 4.925}, "PBEsol": {"a_A": 3.433, "c_A": 4.862}, "LDA": {"a_A": 3.407, "c_A": 4.81}, "gap_eV": {"r²SCAN+rVV10": 2.75, "r²SCAN": 2.8, "PBEsol": 2.32, "LDA": 2.26, "HSE06": 3.58}}, "layered hexagonal (held flat)": {"r²SCAN+rVV10": {"a_A": 3.429, "c_A": 4.538, "c_over_a": 1.323, "mean_u": 0.5, "least_and_most_buckling_of_a_column_A": [0.0, 0.0], "volume_per_cation_site_A3": 23.11, "by_element": {"Al": {"coordination": 3.9, "bond_A": 1.932, "bader_charge_e": 2.5}, "Sc": {"coordination": 4.4, "bond_A": 2.098, "bader_charge_e": 1.87}, "La": {"coordination": 4.7, "bond_A": 2.323, "bader_charge_e": 1.75}, "N": {"coordination": 3.8, "bond_A": 1.99, "bader_charge_e": -2.23}}, "mean_stress_in_the_plane_GPa": -8.4}, "r²SCAN": {"a_A": 3.434, "c_A": 4.554}, "PBEsol": {"a_A": 3.433, "c_A": 4.507}, "LDA": {"a_A": 3.407, "c_A": 4.46}, "gap_eV": {"r²SCAN+rVV10": 1.46, "r²SCAN": 1.5, "PBEsol": 1.09, "LDA": 1.04, "HSE06": 2.16}, "last_filled_and_first_empty_levels'_shifts_from_the_wurtzite_phase_eV": {"HSE06": [0.77, -0.65]}}}, "r²SCAN+rVV10_structure_of_the_wurtzite_phase": {"cell_A": [[10.288, 0.0, 0.0], [0.0, 11.879, 0.0], [0.0, 0.0, 9.812]], "fractional_positions": {"Al": "0.9985 0.0075 0.0044; 0.1636 0.2361 0.0181; 0.9975 0.1512 0.2557; 0.9943 0.9998 0.5029; 0.1530 0.2396 0.4971; 0.9961 0.1469 0.7527; 0.1616 0.9283 0.2534; 0.9966 0.4985 0.5149; 0.9957 0.6737 0.7495; 0.1598 0.9236 0.7539; 0.3376 0.1678 0.2662; 0.5082 0.4042 0.2768; 0.5120 0.2411 0.5064; 0.3354 0.4928 0.0279; 0.4999 0.7638 0.0019; 0.5094 0.9260 0.2568; 0.5104 0.7612 0.5046; 0.4996 0.9166 0.7487; 0.8382 0.2347 0.0161; 0.6651 0.1600 0.2575; 0.6703 0.9975 0.5070; 0.8346 0.2273 0.4981; 0.6733 0.1532 0.7489; 0.8261 0.9289 0.2559; 0.6728 0.5073 0.4890; 0.8305 0.7576 0.5227; 0.6642 0.6852 0.7441; 0.8369 0.9267 0.7483", "Sc": "0.1666 0.3995 0.2433; 0.0020 0.4934 0.0051; 0.1688 0.7594 0.9770; 0.1651 0.7580 0.5146; 0.3261 0.0029 0.0048; 0.4933 0.2497 0.9854; 0.3344 0.9946 0.4798; 0.3303 0.1541 0.7277; 0.5015 0.4203 0.7122; 0.3428 0.6829 0.2330; 0.3353 0.5065 0.4699; 0.3490 0.6732 0.7476; 0.6665 0.0033 0.9898; 0.8328 0.4002 0.2520; 0.8293 0.7702 0.9758; 0.6633 0.6831 0.2570", "La": "0.1837 0.4040 0.7545; 0.9949 0.6829 0.2496; 0.8250 0.3966 0.7422; 0.6482 0.5085 0.9995", "N": "0.9955 0.9973 0.1996; 0.1654 0.2207 0.2117; 0.9957 0.1565 0.4453; 0.1513 0.4064 0.4681; 0.9998 0.9927 0.6951; 0.1462 0.2172 0.6852; 0.0014 0.1667 0.9523; 0.1787 0.4031 0.0090; 0.9986 0.4895 0.2143; 0.1839 0.7806 0.1910; 0.9871 0.6656 0.4946; 0.1471 0.9236 0.4453; 0.0021 0.5174 0.7152; 0.1607 0.7602 0.7306; 0.9957 0.6684 0.9562; 0.1513 0.9345 0.9455; 0.3383 0.0067 0.2299; 0.5024 0.2481 0.2127; 0.3368 0.1778 0.4633; 0.5161 0.4042 0.4718; 0.3311 0.9807 0.6981; 0.5193 0.2356 0.7008; 0.3168 0.1696 0.9449; 0.4622 0.4137 0.9303; 0.3535 0.4911 0.2277; 0.5044 0.7761 0.1941; 0.3471 0.6890 0.4546; 0.5203 0.9157 0.4491; 0.3445 0.5169 0.6738; 0.5139 0.7659 0.6945; 0.3493 0.6559 0.9759; 0.4901 0.9141 0.9418; 0.6644 0.0063 0.2056; 0.8332 0.2219 0.2096; 0.6670 0.1578 0.4512; 0.8356 0.4083 0.4770; 0.6645 0.9949 0.7053; 0.8360 0.2040 0.6866; 0.6795 0.1740 0.9426; 0.8394 0.3930 0.9947; 0.6582 0.4982 0.2487; 0.8115 0.7819 0.1889; 0.6739 0.6784 0.4674; 0.8327 0.9188 0.4556; 0.6574 0.5292 0.6976; 0.8327 0.7633 0.7177; 0.6517 0.6962 0.9389; 0.8460 0.9409 0.9384"}}, "run_times": ["one phase's search with PET-MAD, and its r²SCAN+rVV10 relaxations in our DFT code, 2 runs (96 atoms): 187 to 285 s each on 8 vCPUs (AMD EPYC).", "one phase's r²SCAN+rVV10 relaxations in our DFT code as a clamped film, with starts and steps from PET-MAD (96 atoms): 458 s on 8 vCPUs (Intel Xeon).", "one route's r²SCAN+rVV10 relaxations and elastic bands in our DFT code, with starts and steps from PET-MAD (96 atoms): 697 s on 8 vCPUs (AMD EPYC).", "r²SCAN+rVV10 single points in our DFT code, with a search for lower electronic states and Bader charges (96 atoms): 599 s on 8 vCPUs (AMD EPYC).", "the phases, bands and saddle relaxed again in r²SCAN, in our DFT code, with steps from PET-MAD (96 atoms): 498 s on 8 vCPUs (AMD EPYC).", "r²SCAN single points in our DFT code, with a search for lower electronic states (96 atoms): 692 s on 8 vCPUs (Intel Xeon).", "the phases, bands and saddle relaxed again in PBEsol, in our DFT code, with steps from PET-MAD (96 atoms): 469 s on 8 vCPUs (Intel Xeon).", "PBEsol single points in our DFT code, with a search for lower electronic states (96 atoms): 87 s on 8 vCPUs (Intel Xeon).", "the phases, bands and saddle relaxed again in LDA, in our DFT code, with steps from PET-MAD (96 atoms): 1,008 s on 8 vCPUs (Intel Xeon).", "LDA single points in our DFT code, with a search for lower electronic states (96 atoms): 83 s on 8 vCPUs (Intel Xeon).", "HSE06 single points in our DFT code, with a search for lower electronic states (96 atoms): 64 s on one H100."]}